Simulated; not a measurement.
{"fragment": "chain-C6", "formula": "C6", "abbreviations": {"chain-C6": "a chain of bare carbon atoms, C6"}, "face": "NiAl(110)", "about": "Part of a survey of atoms and small clusters of C, B, Si and P, some with N or O, which a precursor or co-reactant might leave in the thermal atomic layer deposition of NiAl on itself. The slab was cut from the crystal at rev-vdW-DF2's lattice (a = 2.881 Å), and is 6.2 Å thick, with its lowest 50% of atoms held and Al and Ni outermost. In rev-vdW-DF2 it had the lowest surface energy of 8 endings of 5 low-index faces that aren't polar, each in its smallest cell, at chemical potentials midway between those of the film's equilibria with its two neighbouring solids. In rev-vdW-DF2's tests of this slab with Cl, CO and an adatom, a finer k-mesh than the energies' moved an energy of adsorption by up to 0.02 eV (1.2%), a wider cell (where the site was the same) by 0.01 eV (1.1%), and more held layers by 0.04 eV (2.9%), where the percentages are of those energies' mean size.", "method": "Plane-wave PAW DFT. rev-vdW-DF2 made the structures and vibrations, from starts that learned potentials proposed, and r²SCAN+rVV10, optB88-vdW and RPBE are single points on those structures. optB88-vdW is close kin to rev-vdW-DF2, so their agreement shows little, and RPBE has no dispersion, so it binds large fragments too weakly. A star marks what is adsorbed. Each fragment is alone in its cell on a clean face, where a film that grows is crowded and rough. Energies are electronic, with no zero-point energy unless they say so. The slab is Al32Ni32, with its lowest 32 atoms held, in a cell of 0.94 nm² by 22.5 Å, with a dipole correction. Its k-mesh is 2×2 shifted for structures and 3×3 for energies, which are extrapolated from a Gaussian smearing of 0.2 eV. Each energy had a search for lower electronic states. rev-vdW-DF2's also tested for a magnet, and the other methods have spin only where it found one. Free molecules and solids were relaxed in rev-vdW-DF2 too, in cells and meshes of their own, and each method has one cutoff for them and the slab. Atoms count as bonded within 1.22 times the sum of their covalent radii plus 0.1 Å, and hollows of different stacking aren't told apart. Wavenumbers are with the slab held still, so by the reduced mass the stretch of a bond to one of its atoms is too low, by up to about half where that atom is much the lighter.", "search": "The learned potential PET-MAD relaxed 112 starts, which were made by docking it at random sites. It then tried 96 changes to the lowest. Another learned potential relaxed 144 more starts. DFT relaxed 5 of the proposed structures.", "known_errors": ["Against 9 binding energies of H, O and small molecules on Ru, Rh and Ir, derived from measurements, the mean absolute error was 0.33 eV (29% of the mean size) in rev-vdW-DF2, 0.49 (43%) in r²SCAN+rVV10, 0.33 (29%) in optB88-vdW and 0.29 (25%) in RPBE. In rev-vdW-DF2, all of them were too strong. RPBE's error is mostly that of NH₃ and two alkanes, which it binds too weakly or not at all. In rev-vdW-DF2, 7 differences between them of over 0.2 eV (0.61 on average) were 25% off, and 100% had the right sign. So rev-vdW-DF2 missed our pass mark (0.2 eV and 25%, with differences under 50% off and 85% right in sign). Trends between faces are barely tested. No measured case had a halogen, a precursor or a large ligand, or was on Mo or a compound.", "No measured case had B, Si, P, a bare cluster or a C–C scission, and the error in an energy of formation grows with each atom.", "A random 75 early fragments were searched again, about three times as hard and from another seed. In rev-vdW-DF2 that found a state over 0.1 eV lower (3% of a mean formation energy) in 6 of them, by at most 0.8 eV. The larger ones among them had had about 50 to 65 starts on PET-MAD, where later ones have 112."], "first_starts_that_became_something_else_on_PET-MAD": {"ring-C6*": 2, "cyclo[C(CC)CCC]*": 1}, "formation_energy_eV": {"reaction": "6 CH4(g) → chain-C6* + 12 H2(g)", "rev-vdW-DF2": 11.66, "r²SCAN+rVV10": 12.66, "optB88-vdW": 11.61, "RPBE": 13.25, "range": "1.64 eV, 13% of their mean size (1.05 eV without RPBE)", "signs": "agree"}, "formation_energy_per_atom_eV": {"rev-vdW-DF2": 1.94, "r²SCAN+rVV10": 2.11, "optB88-vdW": 1.93, "RPBE": 2.21}, "in_rev-vdW-DF2": {"bonded": "C to 1 Al and 2 Ni (×2); C to 1 Ni (×2)", "bonds_to_the_slab_Å": {"C1–Ni(s)": [1.88, 2.09], "C1–Al(s)": [2.24], "C2–Ni(s)": [2.23], "C5–Ni(s)": [2.23], "C6–Ni(s)": [1.88, 2.09], "C6–Al(s)": [2.24]}, "own_bonds_Å": {"C1–C2": 1.31, "C2–C3": 1.32, "C3–C4": 1.27, "C4–C5": 1.32, "C5–C6": 1.31}, "bader_charge_e": -1.96, "bader_charges_e": {"C1": -0.7, "C2": -0.26, "C3": -0.03, "C4": -0.03, "C5": -0.26, "C6": -0.69}, "work_function_eV": {"clean": 4.89, "with_it": 4.97}, "d_band_centre_of_the_bonded_atoms_when_clean_eV": -1.53, "largest_move_of_a_slab_atom_Å": 0.18, "wavenumbers_cm-1": "69 134 180 204 234 270 280 310 336 373 376 384 409 833 1195 1616 1851 1860", "poses_and_their_eV_above_it_on_the_structures_mesh": [["C to 1 Al and 2 Ni (×2); C to 1 Ni (×2)", 0.0], ["C to 2 Al and 2 Ni (×2); C to 1 Ni (×2); C to 1 Al and 1 Ni (×2)", 0.06], ["C to 2 Al and 2 Ni (×2); C to 1 Al and 1 Ni (×2)", 0.07], ["C to 2 Al and 2 Ni (×2); C to 1 Ni; C to 1 Al and 1 Ni (×3)", 0.21], ["C to 1 Al and 2 Ni; C to 1 Al and 1 Ni (×2); C to 1 Ni (×2); C to 2 Al and 2 Ni", 0.21]], "structure_Å": "C1 0.00 0.00 1.22; C2 0.61 0.87 1.97; C3 1.26 1.85 2.58; C4 1.99 2.89 2.58; C5 2.70 3.83 1.97; C6 3.32 4.69 1.22; Al(s) -1.56 1.08 0.03; Ni(s) 1.08 1.11 -0.19; Ni(s) -0.65 -1.27 0.00; Ni(s) 2.63 3.30 -0.19; Al(s) 1.78 5.80 0.03; Ni(s) 4.30 5.73 0.00"}, "run_times": ["a search for a fragment's poses with the learned potential PET-MAD (70 atoms): 720 s on 16 vCPUs (Intel Xeon).", "relaxations with a learned potential, and not DFT (70 atoms): 21 s on one shared H100.", "rev-vdW-DF2 relaxation of a slab, 6 runs (64 to 70 atoms): 23 to 127 s each on 16 vCPUs (AMD EPYC, Intel Xeon).", "rev-vdW-DF2 single point on a slab, with a search for lower electronic states, 4 runs (64 to 70 atoms): 11 to 229 s each on 16 vCPUs (AMD EPYC, Intel Xeon).", "r²SCAN+rVV10 single point on a slab, with a search for lower electronic states, 2 runs (64 to 70 atoms): 71 to 99 s each on 16 vCPUs (AMD EPYC).", "optB88-vdW single point on a slab, with a search for lower electronic states, 2 runs (64 to 70 atoms): 18 to 34 s each on 16 vCPUs (AMD EPYC).", "RPBE single point on a slab, with a search for lower electronic states, 2 runs (64 to 70 atoms): 17 to 24 s each on 16 vCPUs (AMD EPYC).", "rev-vdW-DF2 force constants of an adsorbate by finite differences in the DFT code (70 atoms): 315 s on 16 vCPUs (AMD EPYC)."]}